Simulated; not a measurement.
{"formula": "Sc2Mn4Fe3C3", "space_group": "C2/c", "property": "relaxed structure and formation energy", "method": {"name": "r²SCAN", "program": "dft", "known_error": "On magnetic metals in our tests, it missed measured formation enthalpies by 0.08 eV per atom and volumes by 2% on average. Its competing phases and elements may have used any of our builds. Put on one zero, their energies agreed within 0.13 meV per atom in nine of ten, but about one magnetic run in fifty ended in another state."}, "notes": ["A learned potential took the relaxation's first steps, and DFT finished it. No distortion of lower symmetry was looked for, except any that an order of spins or orbitals brings, so the crystal may be unstable against one.", "The hull is built from a list of measured and predicted phases of these elements, in the same method. Most of those were relaxed by a learned potential and then loosely by DFT, which in a few left the potential's cell as it was.", "In our tests the cohesive energies of 22 transition metals missed by 0.4 eV per atom on average, and a compound carries its elements' errors in proportion.", "The states at the Fermi level are averaged over about 0.1 eV.", "A label such as Mn1 counts that element's sites, in the structure's order.", "Our list of phases has no other structure of this formula, so none was compared.", "r²SCAN puts the magnetic metals Cr, Fe and Co too low in energy beside many of their compounds, so one that has been made can seem unstable, most of all where that element is among its competing phases. In our tests, the formation energies of CoSb, Co₂P, Zr₂Co, HfCo₂, FeGe, FeSi and Cr₃Si lay about 0.1 to 0.2 eV per atom above measured ones, but those of Pt's alloys with Cr or Fe (CrPt₃, FePt, FePt₃ and Fe₃Pt) lay about as far below.", "r²SCAN can give a metal moments that are too large, or that the real one lacks, and can choose the wrong order."], "structure": {"cell": {"a": 8.834, "b": 5.122, "c": 12.813, "beta": 103.8}, "sites": [["Sc", "8f", 0.04, 0.0814, 0.8791], ["Mn", "8f", 0.1094, 0.4053, 0.0772], ["Mn", "8f", 0.2293, 0.4215, 0.4229], ["Fe", "4e", 0, 0.4195, 0.25], ["Fe", "8f", 0.2476, 0.1611, 0.2513], ["C", "4c", 0.25, 0.25, 0], ["C", "8f", 0.0887, 0.2662, 0.5001]], "relaxed_in": "r²SCAN", "before_relaxation": {"source": "a calculated one from the Open Quantum Materials Database", "space_group": "C2/c", "cell": {"a": 8.691, "b": 5.018, "c": 12.798, "beta": 103.56}, "sites": [["Sc", "8f", 0.0389, 0.0817, 0.8768], ["Mn", "8f", 0.1086, 0.4035, 0.0777], ["Mn", "8f", 0.2302, 0.4211, 0.4224], ["Fe", "4e", 0, 0.4162, 0.25], ["Fe", "8f", 0.2494, 0.1643, 0.2508], ["C", "4c", 0.25, 0.25, 0], ["C", "8f", 0.0879, 0.2633, 0.5001]]}}, "values": {"formation_energy_eV_per_atom": -0.189, "energy_above_hull_meV_per_atom": 68, "cohesive_energy_eV_per_atom": 5.01, "band_gap_eV": 0.0, "states_at_fermi_level_per_eV_per_atom": 0.46, "unenhanced_sommerfeld_coefficient_mJ_per_K2_per_mol_of_atoms": 1.09, "density_g_per_cm3": 6.05, "volume_Å3_per_atom": 11.73, "magnetic_order": "antiferromagnetic", "kind_of_order_is_decided_in_this_method": true, "net_moment_μB_per_formula_unit": 0.0, "dimensions_of_bonding": 3, "is_polar": false, "nearest_neighbours_Å": {"Mn–C": 1.93, "Sc–C": 2.28, "Fe–Fe": 2.55}, "neighbours": {"Sc": "3 C (1 at 2.28 and 2 at 2.33 Å), 8 Mn at 2.93 to 3.05 Å, 6 Fe at 2.96 to 3.09 Å and 2 Sc at 3.22 and 3.44 Å", "Mn1 and Mn2": "3 C at 1.93 to 1.94 Å, 3 Fe at 2.60 to 2.62 Å, 5 Mn at 2.60 to 3.00 Å and 4 Sc at 2.93 to 3.05 Å", "Fe1 and Fe2": "4 Fe at 2.55 to 2.56 Å, 4 Mn at 2.60 to 2.62 Å and 4 Sc at 2.96 to 3.09 Å", "C1 and C2": "4 Mn at 1.93 to 1.94 Å and 2 Sc at 2.28 to 2.33 Å [CMn₄Sc₂ octahedron, angles 85 to 102°]"}, "lowest_mixture_of_other_formulas": [{"formula": "Sc3MnC4", "space_group": "Immm", "share_of_atoms": 0.444, "formation_energy_eV_per_atom": -0.554, "structure_is_by_analogy": true}, {"formula": "Fe", "share_of_atoms": 0.25}, {"formula": "Mn", "share_of_atoms": 0.167}, {"formula": "Mn4C", "space_group": "Pm-3m", "share_of_atoms": 0.139, "formation_energy_eV_per_atom": -0.076, "structure_is_from": "our own calculations"}], "energy_above_that_mixture_meV_per_atom": 68}, "notes_on_the_results": {"notes": ["Through its 3 C, Sc shares edges with 1 Sc and 2 Mn, and corners with 1 Sc (Sc–C–Sc 180°) and 8 Mn. Through its 3 C, each Mn shares edges with 1 Sc and 2 Mn, and corners with 4 Sc and 5 Mn (Mn–C–Mn 95 to 180°). That count leaves out Fe.", "The formation energy is relative to hcp Sc (ferromagnetic in r²SCAN, unlike the real metal; the moments lower that metal by about 40 meV per Sc atom), antiferromagnetic δ-Mn (lower in r²SCAN than its usual form), ferromagnetic bcc Fe and graphite."]}, "run_times": {"relaxation_and_ground_state": ["The learned potential PET-OMat, first guess at the structure, which DFT may not use (24 atoms): 13 s on 4 vCPUs (AMD EPYC).", "r²SCAN single point (24 atoms, 36 k-points, spin-polarised): 54 s on 4 vCPUs (Intel Xeon).", "r²SCAN single point, 81 runs: from 15 s (24 atoms, 160 k-points, light settings) to 8.5 min (24 atoms, 160 k-points, spin-polarised, light settings) on 16 vCPUs (Intel Xeon), summing to 2.4 h.", "r²SCAN relaxation, 3 runs (spin-polarised): from 80 s (24 atoms, 160 k-points, 5 steps) to 3.5 min (48 atoms, 80 k-points, 9 steps) on 16 vCPUs (Intel Xeon), summing to 6.9 min.", "r²SCAN single point with band energies (24 atoms, 300 k-points, bands at 233 k-points, spin-polarised): 6.6 min on 16 vCPUs (Intel Xeon).", "Together these used 42 vCPU-hours."]}}